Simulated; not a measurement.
{"formula": "RbDy2Ag3Te5", "space_group": "Cmcm", "property": "band gap", "method": {"name": "HSE06, without phonons or spin–orbit coupling, but for the values that name the coupling", "program": "our DFT code", "known_error": "In our tests on 80 compounds of Cu or Ag, HSE06 missed the measured gap by 0.35 eV on average, and was usually too narrow."}, "notes": ["Real 4f levels can lie within the gap, and absorb light below it.", "Coordinates of k are in the reciprocal axes of the conventional cell.", "The remaining notes are on the crystal's structure and ground state.", "Dy is calculated as trivalent, with its 4f electrons held in the core, so their moment and levels are left out. Its PAW file is pslibrary's, regenerated with an added f projector that was set by agreement with VASP.", "The ground state's values with spin–orbit coupling are our DFT code's without it, plus the changes that VASP finds in r²SCAN, since our DFT code can't add it with our PAW files that hold 4f electrons in the core."], "caution": "The crystal's structure or ground state is in some doubt; see the notes after the results.", "values": {"band_gap_eV": 1.56, "gap_type": "indirect", "valence_top_at": "Γ", "conduction_bottom_at": "zone-boundary point k = (0, 1, 0)", "least_direct_gap_eV": 1.71, "least_direct_gap_at": "Γ", "band_gap_with_spin_orbit_eV": 1.38, "least_direct_gap_with_spin_orbit_eV": 1.53}, "structure": {"cell": {"a": 4.519, "b": 15.975, "c": 18.305}, "sites": [["Rb", "4c", 0, 0.0563, 0.25], ["Ag", "4c", 0, 0.3351, 0.25], ["Ag", "8f", 0, 0.416, 0.5296], ["Dy", "8f", 0, 0.1912, 0.5949], ["Te", "4c", 0, 0.7364, 0.25], ["Te", "8f", 0, 0.1754, 0.0724], ["Te", "8f", 0, 0.4388, 0.1232]], "relaxed_in": "r²SCAN+rVV10", "starting_structure": "a measured one from the Crystallography Open Database"}, "ground_state": {"method": "r²SCAN+rVV10", "program": "our DFT code", "energy_above_hull_meV_per_atom": 0, "band_gap_eV": 1.2, "band_gap_with_spin_orbit_eV": 1.02, "magnetic_order_without_4f_moments": "none"}, "notes_on_the_results": {"notes": ["The gap with spin–orbit coupling is HSE06's, less the 0.18 eV that the coupling takes from the gap in VASP's r²SCAN on this structure. That is only an estimate, and may be too wide, since VASP's band edges weren't searched for. The least direct gap with it is estimated in the same way. The coupling can't be added in our DFT code, since our PAW files with 4f electrons in the core are only scalar-relativistic.", "The remaining notes are on the crystal's structure and ground state.", "The ground state's band edges weren't searched for again with spin–orbit coupling, so its gap with that may be too wide."]}, "run_times": {"this_property": ["Our DFT code, HSE06 single point with band energies (22 atoms, 24 k-points, bands at 4 k-points): 4.5 min on 32 vCPUs (AMD EPYC)."]}}